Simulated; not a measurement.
{"formula": "SiO2", "space_group": "P-1", "property": "band gap", "method": {"name": "HSE06, without phonons or spin–orbit coupling, but for the values that name the coupling", "program": "dft"}, "notes": ["Coordinates of k are in the reciprocal axes of the conventional cell."], "caution": "The crystal's structure or ground state is in some doubt; see the notes after the results.", "values": {"band_gap_eV": 7.67, "gap_type": "indirect, but nearly direct", "valence_top_at": "zone-boundary point k = (0, 0.5, −0.5)", "conduction_bottom_at": "Γ", "least_direct_gap_eV": 7.69, "least_direct_gap_at": "Γ", "band_gap_with_spin_orbit_eV": 7.67}, "measured": ["Measured on SiO2 (amorphous): band gap 8.9 eV (approximate).", "Measured on SiO2 (phase not stated): band gap 9.0 eV (indirect).", "Measured on SiO2 (P3121): band gap 8.6 eV (XPS valence edge plus core-level electron energy loss onset).", "Measured on SiO2 (P42/mnm): optical gap 8.75 eV (single crystal, 290 K, optical absorption threshold)."], "structure": {"cell": {"a": 5.032, "b": 12.697, "c": 14.832, "alpha": 103.11, "beta": 91.11, "gamma": 100.7}, "sites": [["Si", "2i", 0.1125, 0.097, 0.1444], ["Si", "2i", 0.1384, 0.1469, 0.9427], ["Si", "2i", 0.2225, 0.5282, 0.3913], ["Si", "2i", 0.2284, 0.5822, 0.8704], ["Si", "2i", 0.2994, 0.7154, 0.0724], ["Si", "2i", 0.3289, 0.7824, 0.7717], ["Si", "2i", 0.341, 0.5578, 0.1988], ["Si", "2i", 0.3392, 0.6112, 0.5965], ["O", "2i", 0.0174, 0.7586, 0.0744], ["O", "2i", 0.0179, 0.0318, 0.8704], ["O", "2i", 0.0524, 0.8291, 0.7829], ["O", "2i", 0.0946, 0.4584, 0.1505], ["O", "2i", 0.0992, 0.5223, 0.6245], ["O", "2i", 0.1011, 0.1331, 0.0473], ["O", "2i", 0.2873, 0.6168, 0.49], ["O", "2i", 0.2972, 0.617, 0.9812], ["O", "2i", 0.3173, 0.5885, 0.3098], ["O", "2i", 0.3343, 0.6674, 0.1625], ["O", "2i", 0.331, 0.6876, 0.828], ["O", "2i", 0.3533, 0.7319, 0.6627], ["O", "2i", 0.3768, 0.427, 0.3903], ["O", "2i", 0.3778, 0.4828, 0.8253], ["O", "2i", 0.4203, 0.1178, 0.1867], ["O", "2i", 0.4558, 0.1826, 0.9276]], "relaxed_in": "r²SCAN", "starting_structure": "a calculated one from the Materials Project"}, "ground_state": {"method": "r²SCAN", "program": "dft", "energy_above_hull_meV_per_atom": 16, "band_gap_eV": 6.59, "magnetic_order": "none"}, "notes_on_the_results": {"notes": ["At their nearest, the two edges' k-points lie 0.30 Å⁻¹ apart.", "Spin–orbit coupling doesn't change the gap in r²SCAN on this structure, and so is taken not to change HSE06's.", "The remaining notes are on the crystal's structure and ground state.", "The crystal lies 16 meV per atom above another structure of this formula, a measured one (COD 9005017) in space group P3_221."], "on_the_method": {"known_error": "In our tests on 19 crystals other than halides to which it gave over 6 eV, HSE06 missed the measured gap, mostly an edge of absorption, by 0.65 eV on average, and was usually too narrow."}}, "run_times": {"this_property": ["HSE06 single point with band energies (48 atoms, 8 k-points, bands at 4 k-points): 25 s on 32 vCPUs (AMD EPYC).", "r²SCAN+SOC single point with band energies (48 atoms, 16 k-points, with a search for the band edges over many further k-points): 30 s on 16 vCPUs (AMD EPYC).", "Together these used 21 vCPU-minutes.", "Of these, the runs added for a study of the band edges with spin–orbit coupling (methods run: r²SCAN+SOC) used 8.0 vCPU-minutes.", "A calculation may also rest on runs that weren't added for it."]}}